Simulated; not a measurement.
{"formula": "Ba8RhPt2Au", "space_group": "P2/m", "property": "plasma frequency and Fermi velocity", "method": {"name": "r²SCAN", "program": "The DFT code and BoltzTraP2 26.3.1", "known_error": "In our tests on 28 metals, its plasma frequencies missed the measured ones by 13% in the median and were mostly too high, most of all in the magnets Fe and FeSn, at 1.7 and 2.6 times the measured."}, "notes": ["BoltzTraP2 interpolated the bands from 6090 irreducible k-points. The sums over the Fermi surface are at 300 K, without spin–orbit coupling. The plasma frequency is Drude's, unscreened. All electrons are taken to have one mean free path λ, which isn't calculated. Correlations that make electrons heavier are left out."], "structure": {"cell": {"a": 7.524, "b": 9.318, "c": 7.563, "beta": 90.47}, "sites": [["Ba", "2m", 0.2845, 0, 0.698], ["Ba", "2n", 0.3012, 0.5, 0.6819], ["Ba", "4o", 0.2107, 0.2362, 0.1935], ["Rh", "1a", 0, 0, 0], ["Pt", "2l", 0.5, 0.2461, 0.5], ["Au", "1b", 0, 0.5, 0]], "relaxed_in": "r²SCAN", "starting_structure": "a calculated one from the Alexandria database"}, "values": {"plasma_frequency_eV": 1.52, "rms_fermi_velocity_1e5_m_per_s": 3.35, "resistivity_times_mean_free_path_1e-16_ohm_m2": 76.8, "lowest_plasma_frequency_eV": 1.29, "highest_plasma_frequency_eV": 1.67, "resistivity_times_mean_free_path_along_best_axis_1e-16_ohm_m2": 63.1, "resistivity_times_mean_free_path_along_worst_axis_1e-16_ohm_m2": 102}, "ground_state": {"method": "r²SCAN", "program": "dft", "energy_above_hull_meV_per_atom": 1, "magnetic_order": "none"}, "notes_on_the_results": {"notes": ["The plasma frequency is 1.67 eV at 2° from [101], 1.56 along [10−1] and 1.29 along b, with a root mean square of 1.52. On their own k-mesh, these sums have 0.35 states per eV and atom at the Fermi level.", "The resistivity times λ is 63.1 × 10⁻¹⁶ Ω m² at 6° from [101], 74.7 at 5° from [10−1] and 102 along b, with a harmonic mean of 76.8."]}, "run_times": {"this_property": ["r²SCAN single point with band energies, 16 runs (12 atoms, 96 k-points): from 18 s (bands at 50 k-points) to 1.9 min (bands at 1,218 k-points) on 16 vCPUs (AMD EPYC), summing to 17 min.", "BoltzTraP2, band interpolation and Boltzmann transport, 5 runs (12 atoms): from 2 s (7 bands, 50 irreducible k-points) to 23 s (8 bands, 2,175 irreducible k-points) on 4 vCPUs (Intel Xeon), summing to 33 s.", "BoltzTraP2, band interpolation and Boltzmann transport (12 atoms, 8 bands, 6,090 irreducible k-points): 2.0 min on 32 vCPUs (AMD EPYC).", "Together these used 5.7 vCPU-hours."]}}